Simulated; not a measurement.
{"formula": "Cu2ZrBr6", "space_group": "R-3", "property": "spin–orbit splittings at the band edges", "method": {"name": "r²SCAN with spin–orbit coupling", "program": "dft", "known_error": "In our tests on 11 semiconductors with no atom heavier than tellurium, r²SCAN's split-off energies were typically 5% under the measured ones (in Carrier and Wei, arXiv:cond-mat/0403409), while its gaps are usually too narrow, and its spin splittings have had only one test against measurement (Sakano et al., arXiv:1205.3005)."}, "notes": ["The bands, and so the gap, were made self-consistent with spin–orbit coupling, with no atom moved.", "The crystal has an inversion, which with time reversal keeps every level twofold, so no band's spins are split.", "Coordinates of k are in the reciprocal axes of the conventional cell.", "The remaining notes are on the crystal's structure and ground state.", "r²SCAN binds monovalent Cu in halides too weakly against divalent Cu and the metal, by 0.3 to 0.5 eV for each Cu atom in our tests against measurement. So it makes the real CuCl, CuBr and CuI unstable, and halides with less Cu too stable.", "r²SCAN+rVV10 puts Cu's and Ag's filled d levels too high, so such a compound's gap is typically 1 to 2 eV too narrow, and can close."], "values": {"r²SCAN_gap_without_the_coupling_eV": 1.47, "r²SCAN_gap_with_the_coupling_eV": 1.45, "valence_top_at": "Γ", "conduction_bottom_at": "zone-boundary point k = (0.5, 0, 0.5)", "valence_spin_splitting_meV": 0, "valence_spin_splitting_coefficient_α_eV_Å": 0, "conduction_spin_splitting_meV": 0, "conduction_spin_splitting_coefficient_α_eV_Å": 0}, "structure": {"cell": {"a": 6.662, "c": 18.773}, "sites": [["Cu", "6c", 0, 0, 0.2581], ["Zr", "3a", 0, 0, 0], ["Br", "18f", 0.0172, 0.3289, 0.083]], "relaxed_in": "r²SCAN+rVV10", "starting_structure": "a calculated one, made by putting other elements into a structure from the Materials Project or the Crystallography Open Database and relaxing it with the learned potential PET-OMat"}, "ground_state": {"method": "r²SCAN+rVV10", "program": "dft", "energy_above_hull_meV_per_atom": 33, "magnetic_order": "none"}, "notes_on_the_results": {"notes": ["Without the coupling, neither edge is a threefold level that lies clear of the other bands, so no split-off energy is given."]}, "run_times": {"this_property": ["r²SCAN single point, 2 runs (9 atoms): 5 s (50 k-points) and 12 s (196 k-points) on 4 vCPUs (Intel Xeon).", "r²SCAN single point with band energies, 4 runs (9 atoms, 50 k-points): from 7 s (bands at 35 k-points) to 14 s (bands at 64 k-points) on 4 vCPUs (Intel Xeon), summing to 37 s.", "r²SCAN+SOC single point with band energies (9 atoms, 50 k-points, with a search for the band edges over many further k-points): 5 s on 16 vCPUs (AMD EPYC).", "Together these used 4.9 vCPU-minutes."]}}